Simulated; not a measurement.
{"formula": "CeAg2Ge2", "space_group": "I4/mmm", "property": "surface energy and work function", "of": {"face": "(1 0 1)", "terminations": ["Ag, with Ge at 0.56 Å beneath it as cut", "Ce, with Ag at 1.00 Å beneath it as cut"]}, "method": {"name": "r²SCAN on a slab", "program": "dft", "known_error": "In our r²SCAN tests on four faces of Fe and Ni, work functions were 0.25 to 1.0 eV too low, and Fe's mean surface energy matched measurement; other magnets' are untested."}, "notes": ["The slab was started in the crystal's magnetic order, and no other was tried at the face.", "Its f electrons can settle in other orbitals than the crystal's, which isn't checked directly. In our tests that moved a metal's surface energy by about 0.1 J/m², and made an oxide's far too high.", "The surface stress is rough: in our test on one face of a metal, it went from 0.8 to 1.9 N/m with the mesh and the thickness.", "The moments are sizes, for each element's outermost atoms, however deep those lie. Each is within a sphere whose radius is about 0.4 of its atom's shortest bond, so a change in that bond at the face changes the value by that alone.", "The cut breaks 15.7 Ce–Ag (3.50 Å), 15.7 Ce–Ge (3.28 Å), 7.8 Ag–Ag (3.05 Å) and 7.8 Ag–Ge (2.65 Å) bonds per nm², for the two new faces together.", "The slab's two sides differ, so its energy and stress are their means, and any pair of numbers is in the order of the terminations.", "The slab is bare and stoichiometric. A learned potential (PET-OMat) chose its cut and starting positions, from which r²SCAN relaxed it, with its middle held. A reconstruction may have been missed, and no other thickness was tried.", "The remaining notes are on the crystal's structure and ground state.", "r²SCAN leaves the 4f electron of trivalent Ce at the Fermi level, which can make an insulator a metal. A partly filled 4f shell has several states in r²SCAN, and a calculation can end in one that is up to 0.1 eV per atom above the lowest.", "r²SCAN can give a metal moments that are too large, or that the real one lacks, and can choose the wrong order."], "caution": "Some of these results are doubtful; see the notes after them.", "structure": {"cell": {"a": 4.308, "c": 11.046}, "sites": [["Ce", "2a", 0, 0, 0], ["Ag", "4d", 0, 0.5, 0.25], ["Ge", "4e", 0, 0, 0.3897]], "relaxed_in": "r²SCAN", "starting_structure": "a measured one from the Crystallography Open Database", "slab": {"atoms": 15, "thickness_A": 12.0, "surface_cell": {"a": 4.31, "b": 6.31, "gamma": 110.0}}}, "values": {"mean_surface_energy_J_per_m2": 1.25, "work_function_eV": [4.47, 2.28], "mean_tensile_surface_stress_averaged_over_directions_N_per_m": 0.4, "outer_atoms_move_out_from_slab_middle_A": [{"Ag": -0.3}, {"Ce": -0.31}], "moment_within_spheres_of_topmost_atoms_μB": [{"Ce": 0.97}, {"Ce": 1.12}], "their_moment_within_spheres_in_the_crystal_μB": [{"Ce": 0.95}, {"Ce": 0.95}]}, "ground_state": {"method": "r²SCAN", "program": "dft", "energy_above_hull_meV_per_atom": 0, "magnetic_order": "ferromagnetic", "kind_of_order_is_decided_in_this_method": false}, "notes_on_the_results": {"notes": ["Those differ slightly, which adds to the error of any difference between the runs, and can by itself fail a check.", "The final run lies 0.04 J/m² above the end of the relaxation, so it may be in another state of its spins or orbitals, in which the atoms weren't relaxed.", "Another cut of this face gives 1.15 J/m².", "The remaining notes are on the crystal's structure and ground state.", "The magnetic order is undecided, since the lowest states are too close to rank with confidence.", "The magnetic order is in doubt, since the runs that ranked the orders may have filled the orbitals differently.", "An earlier run with moments ended about 35 meV per atom below the ground state that is given, in a state of the electrons that the final runs didn't find again. So the crystal's energy is probably too high by about that, and the differences between its magnetic orders are in doubt."]}, "run_times": {"this_property": ["The learned potential PET-OMat, first guess at the structure, which DFT may not use (5 atoms): 9 s on 4 vCPUs (AMD EPYC).", "The learned potential PET-OMat, screening and relaxations of candidate slabs, 3 runs (at most 96 atoms): from 19 s (1 face) to 2.3 min (12 faces) on 16 vCPUs, summing to 3.2 min.", "r²SCAN relaxation in a fixed cell, 2 runs (spin-polarised, cell with vacuum): 2.1 min (20 atoms, 45 k-points, 5 steps) and 4.5 min (30 atoms, 30 k-points, 6 steps) on 16 vCPUs (AMD EPYC).", "r²SCAN single point, 5 runs (spin-polarised): from 82 s (5 atoms, 2,184 k-points) to 6.1 min (30 atoms, 63 k-points, cell with vacuum) on 16 vCPUs (AMD EPYC), summing to 15 min.", "r²SCAN relaxation in a fixed cell, 4 runs (spin-polarised, cell with vacuum): from 1.7 min (10 atoms, 81 k-points, 3 steps) to 13 min (15 atoms, 81 k-points, 5 steps) on 16 vCPUs (AMD EPYC), summing to 33 min.", "r²SCAN single point, 3 runs (spin-polarised): from 2.0 min (10 atoms, 169 k-points, cell with vacuum) to 7.5 min (20 atoms, 81 k-points, cell with vacuum) on 16 vCPUs (AMD EPYC), summing to 12 min.", "r²SCAN single point, 4 runs (spin-polarised): from 4.5 min (5 atoms, 2,873 k-points) to 18 min (15 atoms, 169 k-points, cell with vacuum) on 32 vCPUs (AMD EPYC), summing to 46 min.", "r²SCAN single point, with its SCF unconverged, 4 runs (spin-polarised): from 7.3 min (10 atoms, 972 k-points) to 15 min (15 atoms, 169 k-points, cell with vacuum) on 16 vCPUs (AMD EPYC), summing to 38 min.", "Together these used 53 vCPU-hours.", "These runs were for 6 cuts of its faces together."]}}